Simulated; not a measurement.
{"formula": "Cs2Rb3Br5", "space_group": "C2/m", "property": "point defect", "of": {"defect": "F on Br's site", "site": ["Br", "4i", 0.2076, 0, 0.3034]}, "method": {"name": "r²SCAN+rVV10 supercell at one k-point, searched from several starting structures in PBEsol, corrected for its size, and set against HSE06's band edges", "program": "VASP 6.6.1, with our DFT code for the band edges and the permittivity, and pydefect 0.10.1 for the correction"}, "notes": ["Charges from +2 to −2 were calculated, in a supercell of 50 atoms whose images lie 12.7 Å apart. There, at one mean-value k-point, away from Γ, VASP relaxed 17 defect structures with PBEsol, and then, with r²SCAN+rVV10, the best at each charge that the defect held. A relaxation stops, often at its first step in the second functional, once it is predicted to gain under 4 meV more in the first or 8 meV in the second, and that gain is counted. One that runs out of steps may have up to 50 meV left. The size correction (after Kumagai and Oba) uses a static permittivity of 4.7 to 5.9 by axis. Of three sites it is on the one that is lowest at a charge of 0, by 0.09 and 0.21 eV in PBEsol. Its other charges were started only there, and on another site its levels may differ.", "An electron that might trap itself beside it wasn't sought. Only the nearest neighbours are listed, so longer bonds may be left out.", "The remaining notes are on the crystal's structure and ground state.", "The gap of a halide in r²SCAN+rVV10 is typically 25 to 35% too narrow, by our tests."], "caution": "Some of these results are doubtful; see the notes after them.", "structure": {"cell": {"a": 17.857, "b": 4.737, "c": 12.73, "beta": 126.7}, "sites": [["Cs", "4i", 0.17, 0, 0.7689], ["Rb", "2a", 0, 0, 0], ["Rb", "4i", 0.3864, 0, 0.6265], ["Br", "2d", 0, 0.5, 0.5], ["Br", "4i", 0.2076, 0, 0.3034], ["Br", "4i", 0.4027, 0, 0.0834]], "relaxed_in": "r²SCAN+rVV10", "starting_structure": "a calculated one from the Alexandria database"}, "values": {"stable_charges": null, "transition_levels": null, "formation_energy_with_fermi_level_at_valence_band_top_eV": null, "formation_energy_with_fermi_level_in_mid_gap_eV": null}, "ground_state": {"method": "r²SCAN+rVV10", "program": "our DFT code", "energy_above_hull_meV_per_atom": 54, "magnetic_order": "none"}, "notes_on_the_results": {"notes": ["The band edges are HSE06's, by our DFT code, 5.2 eV apart. Aligned by the mean electrostatic potential, HSE06's valence-band top lies 0.46 eV below r²SCAN+rVV10's, and its conduction-band bottom 0.26 eV above r²SCAN+rVV10's, whose gap is 4.48 eV with the supercell's settings. Unless it is said below, a deep level stays put while those edges move, so its depth changes by that edge's shift.", "The defect's levels aren't settled, since at a charge of +2 the whole cell rearranged. Started from the same rearrangement, the perfect supercell gains nothing that matters in PBEsol, so the rearrangement is the defect's own, and reaches too far for this cell.", "The study goes on without counting those runs of the defect, so none of the numbers below is settled. That leaves no calculated state at a charge of +2, though one there may be stable. It may lie far lower, so any formation energy below may be far too high, and any charge beyond those that were calculated is a guess. As the Fermi level rises through the gap, the defect's charge goes from +1 to 0. (+1/0) lies 1.30 eV above the valence-band top and 3.90 eV below the conduction-band bottom: its hole traps itself on a pair of Br that were 4.73 Å apart. That comes from the closed shell's own orbital, counted from the band edge, which avoids the self-interaction that spreads such a carrier. This level moves with that edge, so HSE06's shift is no part of its depth. This study doesn't try the perfect crystal, which may trap a hole as deeply by itself.", "At a charge of 0, it has 4 Rb at 2.66 to 3.06 Å, where Br had 4 Rb at 3.32 to 3.40 Å and 2 Cs at 3.69 Å (of which 2 Cs are now 4.51 Å away), and lies 0.8 Å off the site. At a charge of +1 the defect has the trapped hole. It is shared by two Br, which close from 4.73 to 2.92 Å and hold 49% of its orbital each.", "Formation energy, not settled: 0.28 eV with the Fermi level in mid-gap (−1.02 eV at the valence-band top and 0.28 eV at the conduction-band bottom), under the conditions of growth that favour the defect most, with chemical potentials, counted from the elements at 0 K, of −2.94 eV for F and −1.08 eV for Br, in equilibrium with solid RbBr from the Materials Project and solid RbF from the Materials Project. Where the energy is below zero, the defect would form until it had moved the Fermi level. These energies put the crystal 54 meV per atom above its competing phases of other formulas, so it is taken as level with them, which narrows the chemical potentials' range or fixes them.", "At a charge of +1 the defect can capture an electron from the conduction-band bottom, which frees 3.90 eV. Its luminescence isn't settled, since its levels aren't, so these numbers are only for information. The atoms then move, by 15.6 amu^½ Å in mass-weighted distance, and give 1.65 eV to phonons, so the emission peaks at 2.24 eV. Of that relaxation, 0.29 eV is the correction for the cell's size, mostly for the ions' polarisation beyond it. The motion and its forces are only those within the cell. By the forces that set off that motion, the phonons' mean energy is 15 meV, and so the Huang–Rhys factor is 111. That makes the band 0.37 eV wide at half its height in the cold, and 0.70 eV at 300 K. The two states' parabolas cross 0.76 eV up, which is the classical barrier to capture without light. Any error in HSE06's gap passes into these energies.", "At a charge of +2 at least one starting structure didn't settle, or rearranged the whole cell, and is left out.", "These further numbers aren't settled. A state at a charge of +2 isn't counted, since the whole cell rearranged. If it is counted, then by r²SCAN+rVV10's own states, at +2, +1 and 0, without the trapped one, (+2/0) lies 0.04 eV above the valence-band top."], "on_the_method": {"known_error": "This sort of defect wasn't checked systematically, but donors' levels deeper than 0.1 eV were 0.4 eV from measured ones on average, and anion vacancies' 0.6 eV; formation energies were 0.5 eV off for Schottky and Frenkel pairs, nearly all in halides, and a like calculation of neutral oxygen vacancies was 0.8 eV off."}}, "run_times": {"this_property": ["Our DFT code, r²SCAN single point, 2 runs (10 atoms): 9 s (24 k-points) and 19 s (108 k-points) on 4 vCPUs (Intel Xeon).", "Our DFT code, r²SCAN single point with band energies (10 atoms, 24 k-points, bands at 74 k-points): 11 s on 16 vCPUs (Intel Xeon).", "Our DFT code, r²SCAN single point with band energies, 2 runs (10 atoms): 12 s (24 k-points, bands at 5 k-points) and 12 s (54 k-points, bands at 4 k-points) on 4 vCPUs (Intel Xeon).", "Our DFT code, HSE06 single point (10 atoms, 24 k-points): 62 s on 16 vCPUs (Intel Xeon).", "Our DFT code, r²SCAN DFPT Γ-point phonons, permittivity and Born charges with their ground state (10 atoms, 24 k-points, further k-points of its own for the field's response): 27 s on 16 vCPUs (Intel Xeon).", "pydefect, finite-size charge corrections, 16 runs: 2 to 3 s each on 4 vCPUs, summing to 35 s.", "Its runs, timed or not, include those on the perfect crystal, and any on an element, but not those behind its hull of competing phases."]}}